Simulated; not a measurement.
{"formula": "Y3Cu3Al8", "space_group": "Immm", "property": "Bader charges", "method": {"name": "r²SCAN, with Bader's analysis of the density", "program": "our DFT code", "known_error": "In our tests on over 100 crystals, our DFT code's and VASP's mean charges of an element differed by 0.01 e in the median, and by about 0.3 e at most, in perchlorates, where our DFT code's match a calculation with all the electrons."}, "notes": ["Sites are numbered by element in the order of the structure's list, and are given only where an element's atoms differ by 0.05 e or more.", "A Bader charge is not an oxidation state: in a salt it's usually smaller, and in an alloy it also counts how the atoms share the space.", "Our own script averages the atoms' charges, and gives any maximum of the density on a bond between two like atoms of a non-metal or metalloid to those atoms.", "Electrons between the atoms, as in an electride, count as an atom's unless the density has a maximum there."], "structure": {"cell": {"a": 4.257, "b": 9.772, "c": 12.153}, "sites": [["Y", "2a", 0, 0, 0], ["Y", "4i", 0, 0, 0.311], ["Cu", "2d", 0.5, 0, 0.5], ["Cu", "4h", 0, 0.2106, 0.5], ["Al", "8l", 0, 0.2886, 0.1186], ["Al", "8l", 0, 0.3639, 0.3395]], "relaxed_in": "r²SCAN", "starting_structure": "a calculated one from the Alexandria database"}, "values": {"mean_charges_e": {"Y": 1.54, "Cu": -1.61, "Al": 0.03}, "charges_of_unlike_sites_e": {"Y1": 1.48, "Y2": 1.57, "Cu1": -1.23, "Cu2": -1.8, "Al1": 0.28, "Al2": -0.23}, "mean_basin_volumes_Å3": {"Y": 16.2, "Cu": 21.2, "Al": 17.6}}, "ground_state": {"method": "r²SCAN", "program": "our DFT code", "energy_above_hull_meV_per_atom": 62, "magnetic_order": "none"}, "run_times": {"this_property": ["Our DFT code, r²SCAN single point with Bader charges (14 atoms, 375 k-points): 22 s on 16 vCPUs (AMD EPYC)."]}}